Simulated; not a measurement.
{"formula": "Er3CrS6", "space_group": "Pnnm", "property": "refractive index and optical absorption", "method": {"name": "r²SCAN by independent particles, moved to HSE06's gap, without excitons, local fields, phonons or spin–orbit coupling", "program": "our DFT code", "known_error": "We have no test on magnets or with 4f electrons held in the core, and in our tests on 54 other crystals with direct gaps over 1.2 eV, it missed the refractive index measured below the gap by 3% on average."}, "notes": ["In a magnet one shift for all transitions is crude, and those within an ion's own shell, which colour many such crystals, are missing. The 4f electrons of Er are held in the core, so every transition from or to them is missing, and the real crystal can absorb light below these onsets.", "HSE06 can open a false gap in a magnetic chalcogenide, pnictide or intermetallic compound of V, Cr, Fe, Co or Ni that is really a metal, or make a real gap far too wide: in one of our tests three times the measured one.", "The onsets share the error of HSE06's gap. In our tests on 44 magnetic insulators of 3d metals, HSE06 missed the measured gap, mostly an edge of absorption, by 0.7 eV on average, and was usually too wide.", "The remaining notes are on the crystal's structure and ground state.", "Er is calculated as trivalent, with its 4f electrons held in the core, so their moment and levels are left out. Its PAW file is pslibrary's, regenerated with an added f projector that was set by agreement with VASP.", "r²SCAN can choose the wrong magnetic order, or give one to a crystal that really has none."], "caution": "Some of these results are doubtful; see the notes after them.", "structure": {"cell": {"a": 13.188, "b": 15.859, "c": 3.729}, "sites": [["Er", "4g", 0.2441, 0.0993, 0], ["Er", "4g", 0.3175, 0.8526, 0], ["Er", "4g", 0.4518, 0.2785, 0], ["Cr", "2a", 0, 0, 0], ["Cr", "2c", 0, 0.5, 0], ["S", "4g", 0.1049, 0.2474, 0], ["S", "4g", 0.119, 0.8902, 0], ["S", "4g", 0.1815, 0.4799, 0], ["S", "4g", 0.1879, 0.7103, 0], ["S", "4g", 0.4162, 0.576, 0], ["S", "4g", 0.4792, 0.0984, 0]], "relaxed_in": "r²SCAN", "starting_structure": "a measured one from the Crystallography Open Database"}, "values": {"refractive_index_at_long_wavelengths": 2.8, "electronic_permittivity": 7.85, "refractive_index_at_589_nm": 3.19, "refractive_index_at_589_nm_by_polarisation": {"along a": 3.14, "along b": 3.27, "along c": 3.18}, "birefringence_at_long_wavelengths": 0.058, "birefringence_at_589_nm": 0.128, "abbe_number": null, "onset_of_direct_absorption_at_1_per_μm_eV": 1.97, "onset_above_band_gap_eV": 0.75, "onset_of_direct_absorption_at_10_per_μm_eV": 2.74, "direct_absorption_at_589_nm_per_μm": 3.6, "efficiency_of_an_ideal_solar_cell_0.5_μm_thick_by_direct_absorption_percent": 14.5}, "ground_state": {"method": "r²SCAN", "program": "our DFT code", "energy_above_hull_meV_per_atom": 8, "magnetic_order_without_4f_moments": "ferromagnetic", "kind_of_order_is_decided_in_this_method": false}, "notes_on_the_results": {"notes": ["Every transition is moved up by 0.49 eV, which makes the least direct gap 1.28 eV, as in HSE06. The band gap in HSE06 is 1.21 eV, and without a phonon or the flip of a spin nothing is absorbed between the two.", "The transition across r²SCAN's least direct gap, at Γ, is forbidden or nearly so: its Kane energy 2|p|²/m is under 0.01 eV. The first transition at that point whose mean Kane energy is 1 eV or more lies 1.16 eV higher.", "Direct absorption that is under 1 per μm, but can still matter in a thick piece, begins at the least direct gap of 1.28 eV.", "Some polarisation reaches 1 per μm at 1.95 eV, and at 2.03 eV all of them do, a spread of 0.08 eV. By axis, it is first reached at 2.03 eV along a, 1.95 eV along b and 1.95 eV along c.", "Up to 8 eV, the mean ε₂, smoothed by 0.1 eV, has a peak of 9.6 at 6.5 eV.", "Light of 589 nm lies above the direct gap, so the index there is the real part of a complex one, which we haven't tested and which can change fast with the wavelength. The mean index rises by 0.1437 from 656 to 486 nm, for an Abbe number of 15.3, which doesn't count, since the crystal absorbs at or near those wavelengths.", "Sunlight (AM1.5G) offers 39.3 mA/cm² above the band gap of 1.21 eV, of which a film 500 nm thick on a mirror, with no reflection at its front, absorbs 17.6 by direct transitions. With only the radiative loss of a perfect absorber with that gap, a film's efficiency would be 14.5%.", "The remaining notes are on the crystal's structure and ground state.", "The magnetic order is undecided, since the lowest states are too close to rank with confidence.", "The gap depends on the order: in r²SCAN and on the same k-points, another state, with opposed spins and no net moment, has a gap that is 0.09 eV wider.", "Without a U, the gap in r²SCAN of a compound with moments on an open d shell can be several times too narrow."]}, "run_times": {"this_property": ["Our DFT code, HSE06 single point with band energies, 2 runs (40 atoms, 10 k-points, bands at 3 k-points, spin-polarised): 11 to 12 min each on 32 vCPUs (AMD EPYC).", "Our DFT code, PBEsol+U single point, 6 runs (40 atoms, 4 k-points, spin-polarised): 41 to 57 s each on 4 vCPUs (AMD EPYC), summing to 4.8 min.", "Our DFT code, PBEsol+U search for the lowest filling of the orbitals (40 atoms, 4 k-points, spin-polarised, light settings): 77 s on 4 vCPUs (AMD EPYC).", "Our DFT code, r²SCAN single point with independent-particle optics (40 atoms, 60 k-points, 30-point k-mesh for the optics, 402 bands, k·p interpolation between the k-points, spin-polarised): 3.2 min on 16 vCPUs (AMD EPYC).", "Our DFT code, r²SCAN single point with independent-particle optics (40 atoms, 60 k-points, 1 k-point for the optics, 135 empty bands, spin-polarised): 1.7 min on 16 vCPUs (AMD EPYC).", "Together these used 14 vCPU-hours."]}}